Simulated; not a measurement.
{"formula": "Sc11Ni4Al9", "space_group": "Cmmm", "property": "optical response and colour of a metal", "method": {"name": "r²SCAN", "program": "dft", "known_error": "In our tests on 21 metals, its reflectance near 633 nm missed the measured one by 4 percentage points in the median, but by 19 to 28 in copper, TiN and AuAl₂, and in an earlier test by 38 in VN."}, "notes": ["The spectrum is that of independent particles, without local fields or spin–orbit coupling. The free electrons' damping isn't calculated, but taken as 0.1 eV. The transitions between bands are smeared by 0.1 eV, and their lifetimes, which would smooth peaks and dips, are left out.", "A reflectance is a flat surface's at normal incidence, and the colour is that of its mirror reflection in daylight. They and ε are means over polarisations. The film is free-standing and has that mean ε, and the sunlight is AM1.5G. The sphere is far smaller than the wavelength, and a value for a range is a mean over photon energy.", "The lowest plasmon is taken as the first energy at which ε₁ rises through zero with an ε₂ under 2, or under 5 if that zero is sharp. The strongest peak of energy loss can lie far higher. Over 8 eV ε₁ often grazes zero, so the plasmon can be many eV wide, and another zero could have counted. Its energy hasn't been tested against measurement."], "values": {"unscreened_plasma_energy_of_free_electrons_eV": 2.74, "least_unscreened_plasma_energy_over_polarisations_eV": 1.51, "polarisation_of_plasmon_and_onset": "along c", "lowest_plasmon_eV": 14.51, "interband_onset_eV": null, "reflectance_percent": {"450 nm": 53, "550 nm": 53, "633 nm": 55, "650 nm": 56}, "permittivity_at_633_nm": {"ε1": -0.41, "ε2": 21}, "interband_ε2": {"0.5 eV": 53, "0.75 eV": 38, "1 eV": 33, "1.25 eV": 29, "1.5 eV": 27, "2 eV": 21, "3 eV": 14, "5 eV": 7.4}, "plasmonic_quality_−ε1/ε2_at_633_nm": 0.02, "colour_CIELAB": {"L*": 78, "a*": 1, "b*": 1, "C*": 2}, "sunlight_absorbed_by_an_opaque_piece_percent": 43, "daylight_through_a_10_nm_film_percent": 23, "width_of_hyperbolic_range_eV": 0.0, "absorption_of_a_small_sphere_in_water_um2_per_um3": {"400 to 700 nm": 15, "700 to 1350 nm": 5.2}, "mean_interband_ε2_from_800_to_2500_nm": 34}, "structure": {"cell": {"a": 13.25, "b": 19.919, "c": 3.26}, "sites": [["Sc", "2a", 0, 0, 0], ["Sc", "4g", 0.3088, 0, 0], ["Sc", "4i", 0, 0.1601, 0], ["Sc", "4i", 0, 0.3728, 0], ["Sc", "8p", 0.2418, 0.1716, 0], ["Ni", "8q", 0.1537, 0.3981, 0.5], ["Al", "2c", 0.5, 0, 0.5], ["Al", "8q", 0.1031, 0.265, 0.5], ["Al", "8q", 0.1484, 0.0701, 0.5]], "relaxed_in": "r²SCAN", "starting_structure": "a calculated one from the Alexandria database"}, "ground_state": {"method": "r²SCAN", "program": "dft", "energy_above_hull_meV_per_atom": 0, "magnetic_order": "none"}, "notes_on_the_results": {"notes": ["The free electrons' plasma energy is 2.74 eV (2.0 along a, 1.5 along b and 4.0 along c). The plasmon is given for light polarised along c, where the crystal conducts best. That polarisation's ε₁ first rises through zero at 1.29 eV, but with an ε₂ of 18 that is too damped to count as a plasmon. The lowest zero that is sharp, or has little loss, is the plasmon at 14.51 eV.", "Up to 8 eV, the mean ε₂ of the transitions between bands has a local peak of 9.0 at 5.7 eV. For light polarised along c, the ε₂ of the transitions between bands is already over 1 at 0.3 eV, the lowest energy that is looked at, so no onset is given. A clear window, in which it stays under 1 just above the plasmon, is looked for only where the plasmon lies under 5 eV.", "At 633 nm, by axis, ε is −1.4 + 22i along a, −2.5 + 20i along b and 2.7 + 22i along c. Depending on the polarisation, it reflects 57% along a, 56% along b and 53% along c, a contrast of 3 points by the unrounded values.", "The absorption of a small sphere of it in water has no strong, clear peak between 0.5 and 5 eV, but rises to 62 μm² per μm³ by 5 eV. The sphere's plasmon needs ε₁ near −3.5 and a small ε₂.", "From 0.3 eV, the lowest energy that is looked at, to 1.28 eV, ε₁ is negative for one polarisation and positive for another, and that is the widest of several such stretches. But to count as hyperbolic it has to be larger in size than ε₂ in both, and no such range is 0.05 eV wide. Within that stretch it comes nearest at 0.56 eV, where ε is −1.1 + 43i along a, 28 + 55i along b and −63 + 52i along c."]}, "run_times": {"this_property": ["r²SCAN single point with independent-particle optics (24 atoms, 168 k-points, 84-point k-mesh for the optics, 315 bands, k·p interpolation between the k-points): 89 s on 16 vCPUs (AMD EPYC)."]}}